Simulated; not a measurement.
{"title": "Ligand's removal by a hydrogen atom, on α-cristobalite SiO₂(101) with 4.9 single silanols per nm²: first GaMe₃ binds at O–H and loses Me as CH₄; and in this step an H atom takes the grafted group's Me, as CH₄", "sort": "ligand's removal by a hydrogen atom", "process": "Steps of this sort occur in a plasma's half-cycle of atomic layer deposition. These molecules and this surface are one of many combinations that were calculated for comparison, and need not be a working process.", "equation": "O–GaMe₂* + H → O–GaMe* + CH₄", "notation": "A star marks what is bound to the surface. The atoms before a grafted atom count the surface's hydrogens that its ligands have taken, and it may be bonded to more. Me is methyl.", "surface": "α-cristobalite SiO₂(101) with 4.9 single silanols per nm², carrying the product of O–H* + GaMe₃ → O–GaMe₂* + CH₄. Its Ga atom is bonded to one O and one OH of the face's own", "molecules": ["GaMe₃, trimethylgallium (TMGa)", "H, hydrogen atom", "CH₄, methane"], "series": [{"series": "on several surfaces: first GaMe₃ binds at X–H and loses Me as CH₄; and in this step an H atom takes the grafted group's Me, as CH₄", "what_changes": "the surface", "here": "α-cristobalite SiO₂(101) with 4.9 single silanols per nm²"}, {"series": "on α-cristobalite SiO₂(101) with 4.9 single silanols per nm²: first MMe₃ binds at O–H and loses Me as CH₄; and in this step an H atom takes the grafted group's Me, as CH₄", "what_changes": "the central atom M", "here": "Ga"}, {"series": "on α-cristobalite SiO₂(101) with 4.9 single silanols per nm²: first GaL₃ binds at O–H and loses L as HL; and in this step an H atom takes the grafted group's L, as HL", "what_changes": "the ligand L", "here": "Me"}], "method": {"slab": "The slab was cut from the bulk crystal, with two sheets of tetrahedra. Its lowest layers are held at the bulk's places, and their cut bonds are capped with H. Its top was annealed with the learned potential PET-MAD-S 1.6, and r²SCAN+rVV10 then chose among several forms. The cell has r²SCAN+rVV10's own lattice constants. For this record DFT relaxed all but the 40 held atoms of the slab's 120 (GaSi₃₂C₂H₂₁O₆₄), in a periodic cell of 12.86 by 12.86 Å at 99° (1.63 nm²) that is 25 Å high. Any DFT that went into making the slab beforehand, as for its lattice constants, was done in our DFT code, another plane-wave PAW code.", "dft": "Plane-wave PAW DFT in VASP 6.6.1, with a cutoff of 500 eV, the Γ point alone, Gaussian smearing of 0.01 eV and a dipole correction. Each gas is one molecule in a box, at the same cutoff. The PAW datasets are VASP's C_GW_new, Ga_d, H_GW, O_GW_new and Si, whose projectors are applied in real space on slabs. Structures were converged on r²SCAN+rVV10's own forces, to 0.03 eV/Å unless a doubt says otherwise, by our optimiser, in which a learned potential only chooses the next point, or for some of this step's minima by a preconditioned L-BFGS on DFT's forces alone. Each energy is then a single point from a fresh start, with its total moment held at a whole number. Where a closed shell on a slab had orbitals that polarise easily, or a narrow gap, a start with opposed moments was tried too, and a triplet if that won, if the gap was narrow or, in r²SCAN+rVV10, if one atom had filled and empty levels close together. A molecule with a small gap was tried at other total moments. Other methods began from r²SCAN+rVV10's moments, and on a slab kept an open shell's total. The lowest state is given, and that search can miss a lower one. The values in HSE06-D3(BJ), rev-vdW-DF2 and RPBE are such single points on r²SCAN+rVV10's structures, and not those methods' own minima or saddles. RPBE has no dispersion term, so can put a state that dispersion binds, as it does a large adsorbed molecule, far too high. Short launches in RPBE start each run, seed its spins, and print the charges of r²SCAN+rVV10's orbitals, which they then hold still. Their energies and forces, of which VASP can warn, aren't used.", "search": "Paths were searched with the potential PET-MAD (PET-MAD-S 1.6, learned from r²SCAN without spin), with D3(BJ) added. From 2 choices of reacting atoms it relaxed 227 poses with the bonds half made, tried to climb from 14 of them to saddles, and drove the bonds from 20 other starts, and found 23 paths, repeats included. 3 of the lowest paths were then tried in DFT. Each saddle has a negative curvature in DFT, and was followed down on both sides. A lower path, or another reaction altogether, may exist. Any barrier between the gas and the path's start wasn't searched for in DFT.", "zero_point_terms": "They are harmonic, from the vibrations of 13 atoms at and around the reacting bonds, with all the others held. Each is for r²SCAN+rVV10's own states, and needn't suit a method whose value is between others. DFT's are from central differences of 0.03 Å, which soften the turning of an X–H, so that a free H₂'s or HF's reads up to about 200i cm⁻¹. "}, "known_errors": ["This sort of step hasn't been checked against measurements. Where 17 of our saddles' energies from the gas were set against experiments, mostly for small molecules on silicon and metals, r²SCAN+rVV10 was off by 0.38 eV on average (70% of their mean size), and too low in 16. On the same structures the error was 0.30 eV (55%) in rev-vdW-DF2, 0.28 eV (51%) in RPBE. These checks, and any counts of repeated searches, are from calculations in our DFT code, another code. On our DFT code's structures for 81 cases, VASP's barriers and energies differed from that code's by a mean 0.016 eV in r²SCAN+rVV10 (1.4% of their mean size), by 0.009 eV or less in HSE06-D3(BJ) and RPBE (under 1%), and by 0.031 eV in rev-vdW-DF2 (3%). In the 38 quickest of 64 cases that were repeated whole, r²SCAN+rVV10's values differed by a median 0.013 eV (1%). But three of those searches ended with another path or site, and had values up to fourfold, or 1.5 eV, apart.", "In 97 random steps of this kind, searched with one potential, a second search with twice the tries found a path more than 0.1 eV lower, or one with no barrier, in 16, where barriers averaged 0.9 eV. Three slower ones hadn't ended, and neither search can find a mechanism that wasn't among its routes.", "In our DFT code, a finer k-mesh moved barriers and reaction energies by under 0.01 eV on average (under 1%), and by 0.17 eV at most.", "Energies are electronic ones, extrapolated to no smearing, with no zero-point, thermal or entropy terms and no spin–orbit coupling. They hold for this slab and coverage, and the slab's size wasn't varied for this case."], "doubts": ["Some of these results are doubtful; see the notes after them."], "reacting_bonds": {"site_and_mechanism": "at the ligand's C", "bonds_to_form": ["H121–C117"], "bonds_to_break": ["Ga112–C117"]}, "outcome": "Two saddles were found on the path.", "values": [{"quantity": "barrier", "definition": "The energy of saddle 1 less that of the adsorbed complex. It's the path's largest rise from a minimum to a later saddle. The path itself starts 0.36 eV above the latter, and no barrier between those two was calculated.", "eV": null}, {"quantity": "saddle's energy from the gas", "definition": "The energy of saddle 1 less that of the reactants apart. It's negative where the saddle lies below the gas's level.", "eV": {"r²SCAN+rVV10": 0.09, "HSE06-D3(BJ)": 0.26, "rev-vdW-DF2": 0.04, "RPBE": 0.18}, "agreement": "The slab's 3 methods with dispersion agree on the sign, and span 0.22 eV. RPBE, without dispersion, has the same sign as r²SCAN+rVV10.", "zero_point_term_to_add_eV": {"r²SCAN+rVV10": 0.06}}, {"quantity": "reverse barrier", "definition": "The energy of saddle 1 less that of the path's end. It's the largest such rise on the way back from the path's end.", "eV": {"r²SCAN+rVV10": 1.59, "HSE06-D3(BJ)": 1.7, "rev-vdW-DF2": 1.69, "RPBE": 1.81}, "agreement": "The slab's 3 methods with dispersion span 0.11 eV, or 7% of r²SCAN+rVV10's value.", "zero_point_term_to_add_eV": {"r²SCAN+rVV10": -0.17}}, {"quantity": "adsorption energy, with the surface already a radical", "definition": "The energy of the adsorbed complex less that of the reactants apart. In that state the surface already has unpaired spins, so the gas isn't merely adsorbed. Only places near the reacting sites were searched.", "eV": {"r²SCAN+rVV10": -0.4, "HSE06-D3(BJ)": -0.27, "rev-vdW-DF2": -0.44, "RPBE": -0.4}, "agreement": "The slab's 3 methods with dispersion agree on the sign, and span 0.17 eV, or 42% of r²SCAN+rVV10's value. RPBE, without dispersion, has the same sign as r²SCAN+rVV10.", "zero_point_term_to_add_eV": {"r²SCAN+rVV10": 0.1}}, {"quantity": "reaction energy", "definition": "The energy of the products apart less that of the reactants apart. It's negative where the step releases energy. The surface after was relaxed from this path's end, and may not be in its lowest form.", "eV": {"r²SCAN+rVV10": -1.34, "HSE06-D3(BJ)": -1.26, "rev-vdW-DF2": -1.49, "RPBE": -1.72}, "agreement": "The slab's 3 methods with dispersion agree on the sign, and span 0.23 eV, or 17% of r²SCAN+rVV10's value. RPBE, without dispersion, has the same sign as r²SCAN+rVV10.", "zero_point_term_to_add_eV": {"r²SCAN+rVV10": 0.21}}, {"quantity": "reaction energy before anything leaves", "definition": "The energy of the path's end less that of the reactants apart.", "eV": {"r²SCAN+rVV10": -1.5, "HSE06-D3(BJ)": -1.44, "rev-vdW-DF2": -1.65, "RPBE": -1.63}, "agreement": "The slab's 3 methods with dispersion agree on the sign, and span 0.21 eV, or 14% of r²SCAN+rVV10's value. RPBE, without dispersion, has the same sign as r²SCAN+rVV10.", "zero_point_term_to_add_eV": {"r²SCAN+rVV10": 0.23}}, {"quantity": "desorption energy of what leaves", "definition": "The energy of the products apart less that of the path's end. It includes the surface's relaxation afterwards, and no barrier to it was searched for.", "eV": {"r²SCAN+rVV10": 0.16, "HSE06-D3(BJ)": 0.18, "rev-vdW-DF2": 0.15, "RPBE": -0.1}, "agreement": "The slab's 3 methods with dispersion agree on the sign, and span 0.03 eV, or 19% of r²SCAN+rVV10's value. RPBE, without dispersion, has the opposite sign to r²SCAN+rVV10.", "zero_point_term_to_add_eV": {"r²SCAN+rVV10": -0.02}}], "rate_constants": {"about": "log₁₀ of rates in s⁻¹ over one saddle at one site, by harmonic transition-state theory. Each takes its method's energies, and r²SCAN+rVV10's quantum vibrations of the atoms that the zero-point terms cover, with those under 50 cm⁻¹ raised to that. The spread is that of the methods with dispersion. It isn't the whole error, since tunnelling, other paths, anharmonic motion and the other atoms' entropy are left out. None is given where a barrier is too low for the theory, or from a molecule that the method binds by under 3kT. They haven't been checked against measurements, and aren't rates of growth or etching.", "tables": [{"of": "From the gas over saddle 1. It's for a free site and an ideal gas at 1 Torr, and holds while adsorbed molecules mostly desorb again. None is given where they would mostly fill the site.", "rates": [{"celsius": 100, "log10_per_second": {"r²SCAN+rVV10": 3.3, "HSE06-D3(BJ)": 1.0, "rev-vdW-DF2": 4.0, "RPBE": 2.1}, "spread_in_decades": 3.0}, {"celsius": 200, "log10_per_second": {"r²SCAN+rVV10": 3.7, "HSE06-D3(BJ)": 1.9, "rev-vdW-DF2": 4.2, "RPBE": 2.7}, "spread_in_decades": 2.3}, {"celsius": 300, "log10_per_second": {"r²SCAN+rVV10": 3.9, "HSE06-D3(BJ)": 2.4, "rev-vdW-DF2": 4.3, "RPBE": 3.1}, "spread_in_decades": 1.9}, {"celsius": 400, "log10_per_second": {"r²SCAN+rVV10": 4.1, "HSE06-D3(BJ)": 2.8, "rev-vdW-DF2": 4.5, "RPBE": 3.4}, "spread_in_decades": 1.7}]}, {"of": "Backwards from the path's end over saddle 1. The molecule can desorb instead, so this doesn't rank gases by how readily they react.", "rates": [{"celsius": 100, "log10_per_second": {"r²SCAN+rVV10": -8.6, "HSE06-D3(BJ)": -10.0, "rev-vdW-DF2": -9.9, "RPBE": null}, "spread_in_decades": 1.4}, {"celsius": 200, "log10_per_second": {"r²SCAN+rVV10": -4.6, "HSE06-D3(BJ)": -5.7, "rev-vdW-DF2": -5.7, "RPBE": null}, "spread_in_decades": 1.1}, {"celsius": 300, "log10_per_second": {"r²SCAN+rVV10": null, "HSE06-D3(BJ)": -2.9, "rev-vdW-DF2": null, "RPBE": null}}]}]}, "notes": ["Where two minima follow each other on the path, the saddle between them wasn't located. They can differ in conformation or in bonding.", "A separate search over sites and conformers found no product of this equation alone that lies more than 0.05 eV below this path's.", "The first search's path had its top at +0.09 eV from the reactants apart in r²SCAN+rVV10, and a saddle at which none of the step's bonds was clearly changing. So the search was repeated from another seed. That gave a path whose saddles and end reach -0.25 eV, and whose last energy, with any further reactions, is -1.34 eV. It was less sound or not clearly better, so this record gives the first. The first's last energy is -1.34 eV.", "HSE06-D3(BJ)'s exact exchange is on VASP's coarser grid (PRECFOCK = Fast). "], "states": {"about": "All of these are r²SCAN+rVV10's, unless a key names another method. An atom's number is its place in the cell, and a bonded neighbour is any atom within about 1.3 times the sum of the covalent radii, which at a saddle can be a mere contact. Energies count from the surface before the step, with any arriving gas far away. An imaginary wavenumber is from DFT's curvature along a direction that the optimiser's model gave, so its size is roughly a lower limit. Stiff vibrations are the harmonic ones above 1300 cm⁻¹, of the atoms around the reacting bonds alone. An atom's moment is that within its Voronoi cell. A slab's gap and edges are those of the whole thin slab at its k-points, surface states and underside included, so they aren't the material's own. Where a molecule has no bound empty level, its LUMO is a state of its box. The dipole is the whole cell's, and is positive where its positive end is on top. Bader's charges are from VASP's smooth valence density, in basins that critic2 found, and in tests lay up to 0.23 e from those of our DFT code (about 6% of Si's, and 10% of H's). ", "in_order": [{"state": "the surface before the step", "is": "a minimum", "lengths_Å": {"Ga112–C117": 1.95}, "bonded_neighbours_Å": {"Ga112": "O98 1.88, O104 2.24, C113 1.95, C117 1.95", "C117": "H118 1.09, H120 1.09, H119 1.09, Ga112 1.95"}, "bader_charges_e": {"Ga112": 1.48, "C117": -0.31}, "gap_eV": {"r²SCAN+rVV10": 5.27, "HSE06-D3(BJ)": 6.05}, "band_edges_from_the_vacuum_eV": {"r²SCAN+rVV10": {"highest_filled": -6.75, "lowest_empty": -1.49}, "HSE06-D3(BJ)": {"highest_filled": -7.37, "lowest_empty": -1.32}}, "dipole_e_Å": 0.03}, {"state": "the arriving gas", "is": "an atom of H", "bonded_neighbours_Å": {"H121": "none"}, "bader_charges_e": {"H121": 0.0}, "moments_muB": {"molecule": 1.0, "H121": 1.0}}, {"state": "the adsorbed complex", "is": "a minimum off the path, the lowest that was found with the gas whole, which may lie at another site", "energy_eV": -0.4, "lengths_Å": {"H121–Ga112": 1.55, "H121–O98": 2.75}, "bonded_neighbours_Å": {"O98": "Si74 1.60, Ga112 1.85", "Ga112": "H121 1.55, O98 1.85, C113 1.95, C117 2.37", "H121": "Ga112 1.55"}, "bader_charges_e": {"O98": -1.49, "Ga112": 1.33, "H121": -0.34}, "moments_muB": {"cell": 1.0, "C117": 0.61}, "gap_eV": {"r²SCAN+rVV10": 2.44, "HSE06-D3(BJ)": 3.23}, "dipole_e_Å": 0.22, "other_bonds_since_the_reactants": "Ga112–H121 formed, and O104–Ga112 parted"}, {"state": "the path's start", "is": "a minimum", "energy_eV": -0.04, "lengths_Å": {"H121–C117": 2.89, "Ga112–C117": 1.95}}, {"state": "saddle 1", "is": "a saddle", "energy_eV": 0.09, "lengths_Å": {"H121–C117": 2.29, "Ga112–C117": 2.02}, "angles_deg": {"Ga112–C117–H121": 51}, "bonded_neighbours_Å": {"Ga112": "H121 1.86, O98 1.87, C113 1.95, C117 2.02", "C117": "H120 1.09, H118 1.09, H119 1.10, Ga112 2.02", "H121": "Ga112 1.86"}, "bader_charges_e": {"Ga112": 1.42, "C117": -0.32, "H121": -0.09}, "moments_muB": {"cell": 1.0, "H121": 0.65, "C117": 0.18}, "gap_eV": {"r²SCAN+rVV10": 2.49, "HSE06-D3(BJ)": 3.25}, "dipole_e_Å": 0.13}, {"state": "intermediate 1", "is": "a minimum", "energy_eV": -0.47, "lengths_Å": {"H121–C117": 2.99, "Ga112–C117": 2.67}, "bonded_neighbours_Å": {"Ga112": "H121 1.54, O98 1.87, C113 1.94", "C117": "H119 1.08, H120 1.08, H118 1.08", "H121": "Ga112 1.54"}, "bader_charges_e": {"Ga112": 1.39, "C117": -0.18, "H121": -0.34}, "moments_muB": {"cell": 1.0, "C117": 0.67}, "gap_eV": {"r²SCAN+rVV10": 3.12, "HSE06-D3(BJ)": 3.83}, "dipole_e_Å": 0.14, "other_bonds_since_the_reactants": "Ga112–H121 formed"}, {"state": "intermediate 2", "is": "a minimum", "energy_eV": -0.45, "lengths_Å": {"H121–C117": 4.46, "Ga112–C117": 5.95}, "other_bonds_since_the_reactants": "Ga112–H121 formed"}, {"state": "saddle 2", "is": "a saddle", "energy_eV": -0.25, "lengths_Å": {"H121–C117": 1.79, "Ga112–C117": 3.38}, "angles_deg": {"Ga112–C117–H121": 7}, "imaginary_wavenumber_per_cm": 397, "bonded_neighbours_Å": {"Ga112": "H121 1.62, O98 1.88, O104 2.25, C113 1.95", "C117": "H120 1.08, H119 1.08, H118 1.08", "H121": "Ga112 1.62"}, "bader_charges_e": {"Ga112": 1.33, "C117": -0.05, "H121": -0.22}, "moments_muB": {"cell": 1.0, "C117": 0.55}, "gap_eV": {"r²SCAN+rVV10": 2.38, "HSE06-D3(BJ)": 2.98}, "dipole_e_Å": 0.01, "other_bonds_since_the_reactants": "Ga112–H121 formed"}, {"state": "the path's end", "is": "a minimum", "energy_eV": -1.5, "lengths_Å": {"H121–C117": 1.09, "Ga112–C117": 5.02}, "bonded_neighbours_Å": {"Ga112": "O98 1.88, O104 2.33, C113 1.99", "C117": "H118 1.09, H119 1.09, H121 1.09, H120 1.09", "H121": "C117 1.09"}, "bader_charges_e": {"Ga112": 1.03, "C117": 0.03, "H121": 0.01}, "moments_muB": {"cell": 1.0, "Ga112": 0.61, "C113": 0.17}, "gap_eV": {"r²SCAN+rVV10": 1.86, "HSE06-D3(BJ)": 2.38}, "dipole_e_Å": 0.01}, {"state": "the surface after the step", "is": "a minimum", "stiff_vibrations_per_cm": [1424, 1438, 3026, 3122, 3145, 3643], "bonded_neighbours_Å": {"Ga112": "O98 1.88, O104 2.33, C113 1.99"}, "bader_charges_e": {"Ga112": 1.03}, "moments_muB": {"cell": 1.0, "Ga112": 0.63, "C113": 0.17}, "gap_eV": {"r²SCAN+rVV10": 1.86, "HSE06-D3(BJ)": 2.39}, "band_edges_from_the_vacuum_eV": {"r²SCAN+rVV10": {"highest_filled": -4.93, "lowest_empty": -3.07}, "HSE06-D3(BJ)": {"highest_filled": -5.26, "lowest_empty": -2.86}}, "dipole_e_Å": 0.02}, {"state": "the leaving gas", "is": "a molecule of CH₄", "lengths_Å": {"H121–C117": 1.09}, "bonded_neighbours_Å": {"C117": "H119 1.09, H118 1.09, H120 1.09, H121 1.09", "H121": "C117 1.09"}, "bader_charges_e": {"C117": 0.0, "H121": -0.01}, "homo_lumo_gap_eV": {"r²SCAN+rVV10": 9.67, "HSE06-D3(BJ)": 10.15}}]}, "structures": {"about": "Positions in Å of the reacting groups and the atoms that hold them, with the vacuum along +z. The slab is periodic in its plane, so two bonded atoms may be printed a cell apart. The minima and saddles are r²SCAN+rVV10's.", "the path's start": "O98 1.44 11.55 13.78; O104 4.63 11.39 14.07; Ga112 2.68 11.34 15.19; C113 2.94 13.07 16.06; C117 2.68 9.49 15.79; H118 2.80 9.41 16.87; H119 1.72 9.04 15.52; H120 3.47 8.91 15.31; H121 5.09 10.69 16.82", "saddle 1": "O98 1.49 11.46 13.79; O104 4.63 11.53 14.13; Ga112 2.46 11.04 15.34; C113 2.44 12.67 16.41; C117 2.09 9.08 15.57; H118 2.15 8.78 16.62; H119 1.07 8.98 15.20; H120 2.77 8.47 14.97; H121 3.95 10.28 16.14", "saddle 2": "O98 1.44 11.52 13.78; O104 4.64 11.40 14.09; Ga112 2.68 11.27 15.18; C113 2.83 12.95 16.16; C117 2.34 7.96 15.82; H118 2.38 7.99 16.90; H119 1.37 7.92 15.35; H120 3.19 7.55 15.29; H121 2.73 9.69 15.52", "the path's end": "O98 1.43 11.48 13.79; O104 4.68 11.43 14.10; Ga112 2.65 11.18 15.20; C113 2.78 12.84 16.27; C117 2.73 6.17 15.49; H118 3.22 5.88 16.43; H119 1.66 6.03 15.57; H120 3.12 5.56 14.68; H121 2.95 7.22 15.29"}, "notes_on_the_results": {"doubts": ["In the adsorbed complex the surface's own atoms have moments of 1.0 μB in all, where they had almost none. So an electron has already passed, or a bond has opened, and any value that counts from that state isn't from the unreacted gas.", "At saddle 1 none of the step's own bonds is clearly forming or breaking: each is either well beyond a bond's length or little changed by the unstable mode, in which H120 moves most. So it's either a very loose saddle or that of another motion on the way, such as a group's turning. Values that rest on it are this path's, and a better path may lie lower."]}, "run_times": ["search for the lowest product with the learned potential PET-MAD and D3(BJ), 2 runs (121 to 125 atoms): 490 to 633 s each on 16 vCPUs (AMD EPYC).", "first guesses at the step's saddles with the learned potential PET-MAD and D3(BJ) (125 atoms): 324 s on 16 vCPUs (Intel Xeon).", "relaxations with a learned potential, and not DFT (120 atoms): 46 s on one shared H100.", "checks of the proposed structures with the learned potential PET-MAD and D3(BJ) (125 atoms): 81 s on 8 vCPUs (AMD EPYC).", "search for the step's paths with the learned potential PET-MAD and D3(BJ), 2 runs (121 atoms): 2,659 to 4,144 s each on 16 vCPUs (AMD EPYC).", "single points of a molecule or a capped cluster in HSE06-D3(BJ), ωB97M-V, r²SCAN+rVV10, in a triple-zeta basis, in PySCF, 3 runs (1 to 17 atoms): 4 to 122 s each on 8 vCPUs (AMD EPYC, Intel Xeon).", "CCSD(T) of a molecule or a capped cluster in a triple-zeta basis, with MP2 in a quadruple-zeta one, in PySCF (17 atoms): 253 s on 16 vCPUs (Intel Xeon).", "CCSD(T) of a molecule or a capped cluster in a triple-zeta basis, with MP2 in a quadruple-zeta one, in PySCF, 2 runs (1 to 5 atoms): 3 to 8 s each on 8 vCPUs (AMD EPYC, Intel Xeon)."]}